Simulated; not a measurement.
{"formula": "Cu2MnSn", "space_group": "Fm-3m", "property": "plasma frequency and Fermi velocity", "method": {"name": "r²SCAN", "program": "The DFT code and BoltzTraP2 26.3.1", "known_error": "In our tests on 28 metals, its plasma frequencies missed the measured ones by 13% in the median and were mostly too high, most of all in the magnets Fe and FeSn, at 1.7 and 2.6 times the measured."}, "notes": ["BoltzTraP2 interpolated the bands from 286 irreducible k-points. The sums over the Fermi surface are at 300 K, without spin–orbit coupling. The plasma frequency is Drude's, unscreened. All electrons are taken to have one mean free path λ, which isn't calculated. Correlations that make electrons heavier are left out.", "These are the figures of the magnetic order that is given, and can change much with that order.", "The remaining notes are on the crystal's structure and ground state.", "r²SCAN can give a metal moments that are too large, or that the real one lacks, and can choose the wrong order."], "structure": {"cell": {"a": 6.2}, "sites": [["Cu", "8c", 0.25, 0.25, 0.25], ["Mn", "4a", 0, 0, 0], ["Sn", "4b", 0.5, 0.5, 0.5]], "relaxed_in": "r²SCAN", "starting_structure": "a measured one from the Crystallography Open Database"}, "values": {"plasma_frequency_eV": 6.4, "rms_fermi_velocity_1e5_m_per_s": 9.55, "resistivity_times_mean_free_path_1e-16_ohm_m2": 12.0, "spin_polarisation_of_current_percent": 35}, "ground_state": {"method": "r²SCAN", "program": "dft", "energy_above_hull_meV_per_atom": 71, "magnetic_order": "ferromagnetic"}, "notes_on_the_results": {"notes": ["The mean plasma frequency is 5.26 eV for the majority spin and 3.64 eV for the minority spin, which add in squares. In these sums the two spins have 0.10 and 0.15 states per eV and atom, with root-mean-square velocities of 12.5 and 6.99 × 10⁵ m/s. With one relaxation time, the current's spin polarisation is 35%, in favour of the majority spin."]}, "run_times": {"this_property": ["r²SCAN single point with band energies, 5 runs (4 atoms, 15×15×15 k-mesh, spin-polarised): from 7 s (bands at 56 k-points) to 23 s (bands at 320 k-points) on 4 vCPUs (AMD EPYC), summing to 89 s.", "BoltzTraP2, band interpolation and Boltzmann transport, 3 runs (4 atoms, 6 bands): from 10 s (120 irreducible k-points) to 13 s (286 irreducible k-points) on 4 vCPUs (AMD EPYC), summing to 35 s.", "Together these used 8.3 vCPU-minutes."]}}